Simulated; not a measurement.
{"material": "amorphous Si₆₃Ca₃₇ oxynitride with 48% N", "nominal_atomic_percent": {"Ca": 15.99, "N": 27.26, "O": 29.53, "Si": 27.22}, "how_its_cells_were_made": "The learned potential PET-MAD-S 1.6 cooled 6 melts of about 100 atoms (starting temperature 4000 to 4300 K) at 88 to 94 K/ps, with its pressure corrected to DFT's, to 45% of their starting temperature, and then to 300 K in a few ps. VASP, in r²SCAN+rVV10 without spin, then relaxed each glass's atoms and volume at 0 K. Springs kept the hot anions from pairing. So fast a quench leaves more disorder than a real glass has, and the composition may really crystallise or unmix.", "cell": "Number 4 of 6. One cell's values scatter about the glass's.", "atoms_in_the_cell": {"Ca": 16, "N": 28, "O": 30, "Si": 28}, "structure": {"method": "A learned potential's quench, last relaxed in r²SCAN+rVV10 by our DFT code.", "cubic_cell_side_angstrom": 10.938, "positions_angstrom": {"Ca": [[0.18, 0.18, 10.25], [6.85, 3.96, 6.74], [3.44, 3.39, 5.4], [6.55, 3.63, 2.61], [10.53, 8.02, 0.56], [0.91, 5.61, 6.62], [10.76, 10.68, 7.06], [7.88, 10.71, 1.58], [6.14, 7.79, 1.98], [9.02, 5.76, 4.28], [7.42, 10.54, 7.14], [10.21, 3.07, 1.46], [2.29, 8.32, 8.99], [2.24, 4.79, 0.29], [3.94, 9.62, 3.52], [9.46, 4.85, 8.83]], "N": [[2.63, 10.47, 10.09], [10.64, 3.51, 7.37], [2.15, 8.08, 4.67], [2.72, 10.64, 5.56], [0.73, 1.77, 5.83], [2.99, 5.2, 4.12], [1.27, 1.14, 8.46], [8.83, 8.43, 6.77], [5.59, 10.91, 5.56], [6.96, 9.17, 0.09], [3.86, 8.76, 1.14], [8.34, 10.44, 4.74], [3.26, 6.45, 6.61], [8.43, 7.05, 0.82], [7.55, 7.65, 4.33], [6.11, 7.07, 6.59], [0.79, 10.5, 3.8], [3.52, 2.74, 1.28], [8.14, 7.34, 8.93], [7.12, 1.44, 3.54], [10.23, 8.11, 4.21], [2.61, 1.87, 3.84], [3.91, 8.97, 6.85], [3.74, 4.98, 9.56], [5.06, 0.41, 0.16], [7.74, 2.87, 8.73], [3.6, 2.29, 9.54], [4.71, 7.13, 4.05]], "O": [[5.9, 3.07, 0.0], [8.66, 4.61, 2.31], [0.97, 1.44, 1.68], [9.16, 0.56, 8.31], [1.25, 8.28, 2.21], [8.04, 4.5, 10.79], [9.77, 1.31, 3.03], [4.64, 7.35, 8.8], [10.68, 4.32, 4.81], [6.13, 9.92, 3.0], [2.29, 3.57, 7.55], [5.34, 5.31, 2.14], [4.76, 3.53, 7.25], [3.03, 6.31, 1.78], [9.76, 2.01, 10.5], [6.6, 5.1, 4.66], [3.89, 0.65, 7.7], [10.26, 10.28, 1.37], [6.01, 6.68, 10.74], [3.09, 0.1, 1.9], [10.39, 9.08, 9.31], [1.69, 7.32, 10.85], [7.57, 0.7, 10.42], [9.0, 2.27, 5.39], [10.46, 5.16, 0.47], [1.14, 8.92, 7.1], [6.02, 10.22, 8.66], [10.73, 6.7, 8.23], [8.41, 5.67, 6.8], [6.28, 5.0, 8.94]], "Si": [[6.57, 10.88, 4.22], [0.78, 8.68, 3.77], [2.66, 1.66, 2.2], [8.88, 5.45, 0.91], [8.79, 8.66, 4.92], [6.25, 6.72, 4.86], [2.36, 9.04, 6.09], [4.52, 2.12, 0.05], [6.32, 10.52, 10.18], [4.08, 5.78, 2.96], [3.68, 10.33, 0.49], [6.91, 3.77, 9.86], [10.44, 3.04, 5.74], [5.08, 5.97, 9.59], [4.54, 7.42, 7.18], [2.53, 7.77, 1.22], [7.41, 7.63, 10.49], [4.24, 10.63, 6.48], [0.03, 0.28, 2.46], [7.72, 7.08, 7.24], [1.72, 0.79, 4.74], [8.59, 1.59, 9.43], [1.03, 2.46, 7.49], [3.21, 6.67, 4.95], [2.87, 0.82, 8.97], [3.73, 3.65, 8.49], [9.72, 7.97, 8.33], [8.62, 1.16, 4.23]]}}, "density": {"method": "The volume that VASP's r²SCAN+rVV10 gave after the learned potential's quench.", "known_error": "It was 4% from the measured density (root mean square) in 45 oxide glasses and dense films.", "g_per_cm3": 2.92}, "thermal_conductivity": {"method": "Calculated by the harmonic theory of Allen and Feldman, in r²SCAN+rVV10 without spin, by our plane-wave PAW DFT code. That relaxed the cell's atoms again at its volume, to 0.003 eV/Å, and found its force constants by perturbation theory, at 500 eV and Γ. They were interpolated to 4×4×4 wavevectors, with the long-ranged forces of the Born charges. A mode's diffusivity sums its couplings to the others by the heat flux, and we gave that sum's delta function a Gaussian's standard deviation of 1.4 meV, which is four spacings of the lower half of the modes. The modes have Bose–Einstein statistics, and the structure is frozen at every temperature. Anharmonicity, the long free paths of sound waves, any electrons' heat and a film's interfaces are left out.", "known_error": "It usually reads low, and it failed its check on films. For about 55 bulk oxide glasses at room temperature, it gave a median 0.8 of the measured value, and 0.65 to 1.1 for eight in ten. About a quarter of those were measured as diffusivities, which we multiplied by our own heat capacities. For 19 oxide and nitride films the median was 0.8 too, but that range was 0.5 to 1.6, and it predicted the changes between one laboratory's films no better than assuming none. In–Zn and In–Ga–Zn oxides read 0.45 to 0.75, and no oxide of Hf or Zr could be checked. Other temperatures are nearly unchecked, and the cold values can be much lower still, as Si₃N₄'s was at 100 K.", "at_300_k_w_per_m_k": 0.939, "along_x_y_and_z_at_300_k_w_per_m_k": [1.04, 0.862, 0.916], "by_temperature_w_per_m_k": {"100 K": 0.462, "150 K": 0.654, "200 K": 0.783, "250 K": 0.873, "300 K": 0.939, "400 K": 1.03, "500 K": 1.08, "600 K": 1.11}}, "dielectric_response": {"method": "Perturbation theory in r²SCAN+rVV10 by our DFT code, on a shifted 2×2×2 mesh, with the ions' part from the harmonic modes at Γ. One soft mode can dominate that part in a cell.", "known_error": "These weren't themselves checked against measurements. In 356 oxide cells both constants were a median 2% above those of a method in VASP, whose static constant erred by about 25% against measured oxides. That one was 1.6 to 1.8 times too high for five of nine films with much La or Zr, and only 0.4 to 0.6 of the four highest measured constants, those of Nb₂O₅, SrTa₂O₆, LaLuO₃ and a bismuth borate.", "electronic_dielectric_constant": 3.35, "static_dielectric_constant": 11.1, "mean_born_charges_e": {"Ca": 2.42, "N": -2.31, "O": -1.99, "Si": 3.06}}, "run_times": ["r²SCAN+rVV10 relaxation, perturbation theory with a field and Allen–Feldman sums in our DFT code (102 atoms): 396 s on 16 vCPUs (AMD EPYC)."]}